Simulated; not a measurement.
{"formula": "La2AlN3", "space_group": "C2/c", "property": "band gap under pressure", "method": {"name": "r²SCAN, from cells of slightly less and more volume with the shape and atoms relaxed, at 0 K", "program": "dft", "known_error": "In our tests of r²SCAN on nine mostly stiff crystals without moments, the gap's dE/d ln V was on average 1.0 eV from the measured one and its dE/dP 7 meV per GPa, though a soft crystal's error per GPa can be many times that."}, "notes": ["The remaining notes are on the crystal's structure and ground state.", "The gap in r²SCAN is typically 20 to 30% too narrow, by our tests."], "caution": "Some of these results are doubtful; see the notes after them.", "structure": {"cell": {"a": 5.668, "b": 10.857, "c": 11.972, "beta": 92.86}, "sites": [["La", "8f", 0.2434, 0.1053, 0.425], ["La", "8f", 0.2438, 0.206, 0.8502], ["Al", "8f", 0.2363, 0.4994, 0.3347], ["N", "4e", 0, 0.5855, 0.25], ["N", "4e", 0, 0.9995, 0.25], ["N", "8f", 0.178, 0.3285, 0.369], ["N", "8f", 0.2213, 0.0984, 0.0341]], "relaxed_in": "r²SCAN", "starting_structure": "a calculated one from the Alexandria database"}, "values": {"gap_slope_with_pressure_meV_per_GPa": -1.4, "gap_slope_with_log_volume_eV": 0.18, "least_direct_gap_slope_with_log_volume_eV": 0.16, "hydrostatic_bulk_modulus_GPa": 131}, "ground_state": {"method": "r²SCAN", "program": "dft", "energy_above_hull_meV_per_atom": 0, "band_gap_eV": 2.05, "magnetic_order": "none"}, "notes_on_the_results": {"notes": ["With 2% less and more volume (steps of 0.02 in ln V), and the shape and atoms relaxed, the pressure changes by +2.74 and −2.49 GPa, which is a bulk modulus of 131 GPa. Each 1% of volume changes a by 0.47%, b by 0.32% and c by 0.21%, and the angles too.", "The r²SCAN gap changes by −3 meV when squeezed and by +5 meV when stretched, so dE/d ln V is 0.18 eV and dE/dP is −1.4 meV per GPa.", "The least direct gap changes by −2 meV when squeezed and by +5 meV when stretched, so its dE/d ln V is 0.16 eV and its dE/dP is −1.2 meV per GPa. The two sides differ, so that slope is rough.", "A slope of under 1 eV in the volume is within the method's error, so even its sign is unsure."]}, "run_times": {"this_property": ["r²SCAN relaxation in a fixed cell, 7 runs (24 atoms, 120 k-points): from 26 s (3 steps) to 52 s (5 steps) on 16 vCPUs (AMD EPYC), summing to 4.3 min.", "r²SCAN single point with band energies, 3 runs (24 atoms, 30 k-points, bands at 42 k-points): 14 to 19 s each on 16 vCPUs (AMD EPYC), summing to 49 s.", "Together these used 82 vCPU-minutes."]}}